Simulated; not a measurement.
{"formula": "Dy2O3", "space_group": "Ia-3", "property": "point defect", "of": {"defect": "Na on Dy's site", "site": ["Dy", "8a", 0, 0, 0]}, "method": {"name": "r²SCAN supercell at one k-point, searched from several starting structures in PBEsol, corrected for its size, and set against HSE06's band edges, with the energies of the states that are stable or nearly so from a larger supercell of 160 atoms", "program": "VASP 6.6.1, with our DFT code for the band edges and the permittivity, and pydefect 0.10.1 for the correction", "known_error": "This sort of defect wasn't checked systematically, but donors' levels deeper than 0.1 eV were 0.4 eV from measured ones on average, and anion vacancies' 0.6 eV, and localised holes were up to 0.8 eV too deep; formation energies were 0.5 eV off for Schottky and Frenkel pairs, nearly all in halides, and a like calculation of neutral oxygen vacancies was 0.8 eV off; those tests had no larger supercell."}, "notes": ["Aligned by the mean electrostatic potential, HSE06's valence-band top lies 0.71 eV below r²SCAN's, and its conduction-band bottom 0.25 eV above r²SCAN's, whose gap is 4.52 eV with the supercell's settings. The 4f electrons of Dy are held in the core, so any band edge, level or trapping that they would bring is left out. Unless it is said below, a deep level stays put while those edges move, so its depth changes by that edge's shift.", "The remaining notes are on the crystal's structure and ground state.", "Dy is calculated as trivalent, with its 4f electrons held in the core, so their moment and levels are left out. Its PAW file is pslibrary's, regenerated with an added f projector that was set by agreement with VASP.", "The gap in r²SCAN is usually too narrow, but the 4f levels that are left out, above all Pr's and Tb's, can really lie inside a wide gap, and make the real one narrower still."], "caution": "Some of these results are doubtful; see the notes after them.", "values": {"host_band_gap_eV": 5.48, "stable_charges": [0, -1, -2], "further_charges_may_be_stable": true, "transition_levels": [{"charges": "0/-1", "above_valence_band_eV": null, "below_conduction_band_eV": null}, {"charges": "-1/-2", "above_valence_band_eV": 1.48, "below_conduction_band_eV": 4.01, "kind": "hole localised at the defect"}], "formation_energy_with_fermi_level_at_valence_band_top_eV": {"0": 4.05, "-1": 4.39, "-2": 5.87}, "formation_energy_with_fermi_level_in_mid_gap_eV": 0.38, "growth_for_these_energies": {"favours_the_defect": "most", "chemical_potentials_from_elements_at_0_K_eV": {"Na": -1.97, "Dy": -8.13}, "in_equilibrium_with": ["O₂ gas at 1000 K and 1 bar", "solid NaDyO₂ from the Materials Project"]}, "unpaired_electrons_outside_4f_shells": {"0": 0, "-1": 1, "-2": 0}, "capture_of_a_carrier": {"charge_before": -1, "captures": "electron", "zero_phonon_line_eV": 4.01, "relaxation_energy_eV": 1.11, "mean_phonon_energy_meV": 45, "huang_rhys_factor": 24.4, "classical_barrier_to_nonradiative_capture_eV": 1.89, "emission_peak_if_radiative_eV": 2.9, "emission_width_at_300_K_eV": 0.63}}, "structure": {"cell": {"a": 10.598}, "sites": [["Dy", "8a", 0, 0, 0], ["Dy", "24d", 0.2825, 0, 0.25], ["O", "48e", 0.0986, 0.141, 0.6295]], "relaxed_in": "r²SCAN", "starting_structure": "a calculated one from the Materials Project"}, "ground_state": {"method": "r²SCAN", "program": "our DFT code", "energy_above_hull_meV_per_atom": 0, "magnetic_order_without_4f_moments": "none"}, "notes_on_the_results": {"notes": ["Charges from +4 to −2 were calculated, in a supercell of 80 atoms whose images lie 10.6 Å apart. There, at one mean-value k-point, away from Γ, VASP relaxed 80 defect structures with PBEsol, and then, with r²SCAN, the best at each charge that the defect held. A relaxation stops, often at its first step in the second functional, once it is predicted to gain under 4 meV more in the first or 8 meV in the second, and that gain is counted. One that runs out of steps may have up to 50 meV left. The size correction (after Kumagai and Oba) uses a static permittivity of 12.8. Each of two sites of Dy had its own search through the charges. The numbers here are for the site Dy1, on which the defect costs least in PBEsol at a charge of −2.", "With r²SCAN, VASP also relaxed the states that are stable or nearly so in a larger supercell, of 160 atoms whose images lie 15.0 Å apart, and corrected them likewise. That changed their energies by +0.01 eV at 0, −0.01 eV at −1 with the hole trapped and −0.01 eV at −2. The results include those changes, while the structures, the relaxation that follows a capture and any other state's energy are the first cell's. Counting from the valence-band top, the first cell alone gave (0/−1) unsettled at 0.36 eV; (−1/−2) at 1.48 eV.", "The level (0/−1) isn't settled, since if the localised hole comes out too deep, it comes out too near the valence band. The crossing (0/−2) doesn't depend on that, and lies 0.91 eV above the valence-band top. At the level (−1/−2) the hole is localised on a single O (one with 3 Dy and 1 Na neighbours). Its energy is taken from the orbital that it empties, in the distorted cell with that orbital filled, since r²SCAN would spread it out, and moves with the valence-band top from r²SCAN to HSE06.", "At a charge of −2, it has 6 O at 2.43 to 2.49 Å, where Dy had 6 O at 2.28 Å. At a charge of 0, it has 6 O at 2.19 to 2.52 Å, where Dy had 6 O at 2.28 Å, and lies 0.3 Å off the site, and two O have formed a bond of 1.55 Å. At a charge of −1 the defect has the localised hole. 70% of its orbital is on one O, with 6% on another O nearby. The first O's 3 bonds to Dy, of 2.17 to 2.27 Å, lengthen by between 0.11 and 0.14 Å, and its bond to Na, of 2.47 Å, lengthens by 0.07 Å.", "At a charge of −1 the defect can capture an electron from the conduction-band bottom, which frees 4.01 eV. The atoms then move, by 3.0 amu^½ Å in mass-weighted distance, and give 1.11 eV to phonons, so the emission peaks at 2.90 eV. Of that relaxation, 0.33 eV is the correction for the cell's size, mostly for the ions' polarisation beyond it. The motion and its forces are only those within the cell. By the forces that set off that motion, the phonons' mean energy is 45 meV, and so the Huang–Rhys factor is 24. That makes the band 0.53 eV wide at half its height in the cold, and 0.63 eV at 300 K. The two states' parabolas cross 1.9 eV up, which is the classical barrier to capture without light. Any error in HSE06's gap passes into these energies. Stiff modes rule the phonons' mean energy, so the Huang–Rhys factor is a lower bound. In our tests in GaN, this method's emission peaks were 0.15 to 0.9 eV too low.", "At a charge of +1, r²SCAN's own state would be stable. It is left out, since this method can't put a further hole's energy on the same footing as the trapped first one's, so the defect may well turn positive.", "The levels on the other site are only for information, and are from r²SCAN's energies in the first supercell, counted from HSE06's valence-band top. On Dy2 it costs 0.11 eV more in mid-gap, and has (0/−1) unsettled at 0.86 eV; (−1/−2) at 1.55 eV.", "These further numbers aren't settled. States at a charge of +2 and +1 aren't counted, since this method can't put a further, loosely held hole on the same footing as the trapped first one. If they are counted, then by r²SCAN's own states, at +4, +3, +2, +1, 0, −1 and −2, without the trapped one, (+2/+1) lies 0.30 eV above the valence-band top, and (+1/−2) lies 0.91 eV above the valence-band top.", "By this method a hole also traps itself in the perfect crystal, by 0.48 eV, so no more than the rest of its depth binds it to the defect.", "These numbers aren't settled, and are only for information. Counted from the valence-band top, the runs put the level (0/−1) at 0.34 eV.", "O₂ is taken as no richer than at 1000 K and 1 bar, and all else is at 0 K. With the Fermi level less than 2.55 eV below the conduction-band bottom its energy is below zero, so it would form until it had pushed the Fermi level back.", "This Na has no valence electron left to give once the defect's charge is −2, so at 0 the further holes are on the host's atoms. Only the nearest neighbours are listed, so longer bonds may be left out. An element's sites are numbered in the order in which the structure lists them. HSE06 often makes so wide a gap too narrow, by a few tenths of an eV or, in the widest, by over 2 eV, so levels may lie further from one edge or both than is given, and one just inside the true gap may be missed. The edges' error also passes into the formation energies of charged states, and of those with a shallow or localised carrier.", "The functionals r²SCAN, HSE06 and DD-RSH-CAM agree that this defect can turn negative (an acceptor level), but not on whether it can also turn positive (a donor level): in r²SCAN it is stable at a charge of 0, −1 and −2; in HSE06 at +2, −1 and −2; in DD-RSH-CAM at +3, +2, −1 and −2. A level counts here however deep it is, and needn't dope the crystal. In r²SCAN a state at a disputed charge isn't counted, so that difference may not be real. Further charges may be stable in each. Of the levels that can be compared, (−1/−2) differs most: r²SCAN, HSE06 and DD-RSH-CAM put it 27%, 20% and 35% of the way up their gaps, and differ by 15% of the gap. Levels that aren't settled in r²SCAN are left out of this comparison, and the functionals may differ more on those. These results aren't independent: each hybrid starts from r²SCAN's structures and spins and tries no other charge, and r²SCAN takes HSE06's band edges.", "The remaining notes are on the crystal's structure and ground state.", "Only estimates put some other structures of this formula higher, so one may still be lower. They rest partly on a stored DFT result in VASP's r²SCAN+rVV10, shifted by a fit to the scale of our DFT code's r²SCAN, and partly on a structure that a learned potential relaxed, and DFT didn't."]}, "run_times": {"this_property": ["Our DFT code, r²SCAN single point (40 atoms, 3×3×3 k-mesh): 10 s on 4 vCPUs (AMD EPYC).", "Our DFT code, HSE06 single point with band energies (40 atoms, 2×2×2 k-mesh, bands at 2 k-points): 2.6 min on 16 vCPUs (AMD EPYC).", "Our DFT code, r²SCAN single point with band energies (40 atoms, 32 k-points, bands at 4 k-points): 18 s on 4 vCPUs (AMD EPYC).", "Our DFT code, r²SCAN DFPT Γ-point phonons, permittivity and Born charges with their ground state (40 atoms, 3×3×3 k-mesh): 9.3 min on 16 vCPUs (AMD EPYC).", "pydefect, finite-size charge corrections, 86 runs: 2 to 5 s each on 4 vCPUs, summing to 3.7 min.", "Its runs, timed or not, include those on the perfect crystal, and any on an element, but not those behind its hull of competing phases."]}}